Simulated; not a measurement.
{"formula": "Ni4AuZn3", "space_group": "Pmma", "property": "Bader charges", "method": {"name": "r²SCAN, with Bader's analysis of the density", "program": "our DFT code", "known_error": "In our tests on over 100 crystals, our DFT code's and VASP's mean charges of an element differed by 0.01 e in the median, and by about 0.3 e at most, in perchlorates, where our DFT code's match a calculation with all the electrons."}, "notes": ["Sites are numbered by element in the order of the structure's list, and are given only where an element's atoms differ by 0.05 e or more.", "A Bader charge is not an oxidation state: in a salt it's usually smaller, and in an alloy it also counts how the atoms share the space.", "Our own script averages the atoms' charges, and gives any maximum of the density on a bond between two like atoms of a non-metal or metalloid to those atoms.", "Electrons between the atoms, as in an electride, count as an atom's unless the density has a maximum there.", "The values leave out spin–orbit coupling."], "structure": {"cell": {"a": 8.347, "b": 5.465, "c": 4.29}, "sites": [["Ni", "4g", 0, 0.2645, 0], ["Ni", "4k", 0.25, 0.2621, 0.3809], ["Au", "2c", 0, 0, 0.5], ["Zn", "2d", 0, 0.5, 0.5], ["Zn", "2e", 0.25, 0, 0.904], ["Zn", "2f", 0.25, 0.5, 0.8934]], "relaxed_in": "r²SCAN", "starting_structure": "a calculated one from the Alexandria database"}, "values": {"mean_charges_e": {"Ni": -0.07, "Au": -0.65, "Zn": 0.3}, "charges_of_unlike_sites_e": {"Zn1": 0.32, "Zn2": 0.36, "Zn3": 0.23}, "mean_basin_volumes_Å3": {"Ni": 11.6, "Au": 17.7, "Zn": 11.2}}, "ground_state": {"method": "r²SCAN", "program": "our DFT code", "energy_above_hull_meV_per_atom": 45, "magnetic_order": "none"}, "run_times": {"this_property": ["Our DFT code, r²SCAN single point with Bader charges (16 atoms, 480 k-points): 27 s on 16 vCPUs (AMD EPYC)."]}}